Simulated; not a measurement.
{"formula": "Ba3SnO4", "space_group": "Pmn2_1", "property": "effective masses", "method": {"name": "r²SCAN without spin–orbit coupling or phonons, as the bare bands' conductivity masses, averaged over each edge's carriers at 300 K", "program": "The DFT code and BoltzTraP2 26.3.1", "known_error": "In our tests against HSE06 with spin–orbit coupling, r²SCAN's mean masses were 8% off for the electrons of 12 semiconductors and 13% off for the holes of nine, which were mostly too light."}, "notes": ["A carrier's mass is the harmonic mean over directions.", "The distance to the next band is the least at one k-point, among the states within 0.1 eV of the edge.", "Coordinates of k are in the reciprocal axes of the conventional cell.", "The remaining notes are on the crystal's structure and ground state.", "The gap in r²SCAN is typically 20 to 30% too narrow, by our tests."], "caution": "The crystal's structure or ground state is in some doubt; see the notes after the results.", "structure": {"cell": {"a": 10.451, "b": 5.561, "c": 5.574}, "sites": [["Ba", "2a", 0, 0.2431, 0], ["Ba", "4b", 0.2506, 0.7486, 0.0081], ["Sn", "2a", 0, 0.7514, 0.5087], ["O", "2a", 0, 0.1163, 0.4806], ["O", "2a", 0, 0.7357, 0.8742], ["O", "4b", 0.2491, 0.2394, 0.022]], "relaxed_in": "r²SCAN", "starting_structure": "a calculated one from the Alexandria database"}, "values": {"electron_mass_mₑ": 1.2, "electron_masses_by_direction_mₑ": {"along a": 0.98, "along c": 1.2, "along b": 1.4}, "electron_density_of_states_mass_mₑ": 1.3, "effective_density_of_conduction_states_at_300_K_per_cm3": 3.6e+19, "conduction_bottom_at": "Γ", "distance_to_the_next_conduction_band_eV": 0.02, "hole_mass_mₑ": 0.93, "hole_masses_by_direction_mₑ": {"along a": 0.86, "along b": 0.9, "along c": 1.1}, "hole_density_of_states_mass_mₑ": 1.4, "effective_density_of_valence_states_at_300_K_per_cm3": 4.2e+19, "valence_top_at": "zone-boundary point k = (0.5, 0.5, 0.5)", "distance_to_the_next_valence_band_eV": 0.0}, "ground_state": {"method": "r²SCAN", "program": "dft", "energy_above_hull_meV_per_atom": 74, "magnetic_order": "none"}, "notes_on_the_results": {"notes": ["Two bands meet at the valence top.", "The remaining notes are on the crystal's structure and ground state.", "The crystal's relaxation moved far from the starting structure."]}, "run_times": {"this_property": ["r²SCAN single point with band energies, 5 runs (16 atoms, 36 k-points): from 14 s (bands at 42 k-points) to 63 s (bands at 246 k-points) on 16 vCPUs, summing to 3.0 min.", "BoltzTraP2, band interpolation and Boltzmann transport (16 atoms, 6 bands, 489 irreducible k-points): 6 s on 4 vCPUs (AMD EPYC).", "Together these used 49 vCPU-minutes."]}}